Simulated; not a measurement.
{"formula": "Zr2NbGa", "space_group": "P4/mmm", "property": "magnetic ground state among collinear orders", "method": {"name": "r²SCAN", "program": "dft", "known_error": "On metals with no moment on V to Ni or in an f shell in our tests, it told rightly whether a magnet has a net moment or is an antiferromagnet in 4 of 7, gave moments to 7 of 18 that have no magnetic order, and made weak magnets' moments several times too large. Its competing phases and elements may have used any of our builds. Put on one zero, their energies agreed within 0.13 meV per atom in nine of ten, but about one magnetic run in fifty ended in another state."}, "notes": ["The moments are spins alone, and a site's is that within a sphere whose radius is about 0.4 of its atom's shortest bond."], "caution": "Some of these results are doubtful; see the notes after them.", "values": {"magnetic_order": "antiferromagnetic", "kind_of_order_is_decided_in_this_method": true, "net_moment_μB_per_formula_unit": 0.0, "site_moments_μB": {"Nb": [0.45, -0.45]}, "list_of_orders": [{"order": "the ground state's order (spins opposed in all of the Nb–Nb pairs at 3.80 Å)", "energy_meV_per_magnetic_atom": -6.5}, {"order": "parallel spins (0.2 μB on Nb)", "energy_meV_per_magnetic_atom": -4.0}, {"order": "no moments", "energy_meV_per_magnetic_atom": 0}]}, "structure": {"cell": {"a": 4.474, "c": 3.883}, "sites": [["Zr", "2e", 0, 0.5, 0.5], ["Nb", "1a", 0, 0, 0], ["Ga", "1c", 0.5, 0.5, 0]], "relaxed_in": "r²SCAN", "starting_structure": "a calculated one from the Alexandria database"}, "ground_state": {"method": "r²SCAN", "program": "dft", "energy_above_hull_meV_per_atom": 111}, "notes_on_the_results": {"notes": ["By their coarse meshes of k-points, the list's energies can be several meV off.", "Spins are opposed in all of the Nb–Nb pairs at 3.88 Å and in half at 4.47 Å. The spins form alternating (101) layers, 2.9 Å apart. DFT often gives a metal weak moments that the real one lacks, so this one's may not be real.", "This is the lowest state found from ten collinear starts. The list's distances and energies, per Nb, are from rougher runs with fewer k-points, on the structure relaxed from parallel spins. With the two compared states relaxed and with the full k-points, this state lies 13.7 meV per Nb below parallel spins."]}}